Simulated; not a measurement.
{"formula": "La3ONS2", "space_group": "C2/m", "property": "point defect", "of": {"defect": "interstitial H"}, "method": {"name": "HSE06 supercell at one k-point, with the atoms held where r²SCAN left them after a search in PBEsol, and corrected for its size", "program": "VASP 6.6.1, with our DFT code for the band gap and the permittivities, and pydefect 0.10.1 for the correction", "known_error": "Hydrogen's levels were 0.09 eV from measured ones on average in eight semiconductors."}, "notes": ["Charges from +1 to −1 were calculated, in a supercell of 56 atoms whose images lie 10.0 Å apart. There, at one mean-value k-point, away from Γ, VASP relaxed 13 defect structures with PBEsol, and then, with r²SCAN, the best at each charge that the defect held. A relaxation stops, often at its first step in the second functional, once it is predicted to gain under 4 meV more in the first or 8 meV in the second, and that gain is counted. One that runs out of steps may have up to 50 meV left. The size correction (after Kumagai and Oba) uses a static permittivity of 15.0 to 19.7 by axis.", "Only its likeliest places were calculated, so a lower one may have been missed. Only the nearest neighbours are listed, so longer bonds may be left out.", "The remaining notes are on the crystal's structure and ground state.", "The gap in r²SCAN is typically 20 to 30% too narrow, by our tests."], "caution": "Some of these results are doubtful; see the notes after them.", "structure": {"cell": {"a": 15.88, "b": 4.091, "c": 10.07, "beta": 97.78}, "sites": [["La", "4i", 0.0447, 0, 0.2696], ["La", "4i", 0.2014, 0, 0.6706], ["La", "4i", 0.3854, 0, 0.0481], ["O", "4i", 0.4663, 0, 0.8565], ["N", "4i", 0.1013, 0, 0.8105], ["S", "4i", 0.2108, 0, 0.1552], ["S", "4i", 0.369, 0, 0.5235]], "relaxed_in": "r²SCAN", "starting_structure": "a calculated one, made by putting other elements into a structure from the Materials Project or the Crystallography Open Database and relaxing it with the learned potential PET-OMat"}, "values": {"host_band_gap_eV": 2.93, "stable_charges": [1, -1], "transition_levels": [{"charges": "+1/-1", "above_valence_band_eV": 2.36, "below_conduction_band_eV": 0.57}]}, "ground_state": {"method": "r²SCAN", "program": "our DFT code", "energy_above_hull_meV_per_atom": 4, "magnetic_order": "none"}, "notes_on_the_results": {"notes": ["VASP then ran HSE06 on three of the defect's structures and on the perfect cell, with the atoms held. Those are the states that were stable in r²SCAN or might become so, and the hybrid hasn't tested any other charge. The valence-band top is the perfect cell's highest level, moved by r²SCAN's step from its k-point to the true top, and the gap of 2.9 eV is HSE06's by our DFT code.", "As the Fermi level rises through the gap, the defect's charge goes from +1 to −1. (+1/−1) lies 2.36 eV above the valence-band top and 0.57 eV below the conduction-band bottom. It takes more than one electron at once (negative U), and there the charge 0 lies 0.52 eV higher by a hydrogen-like estimate.", "Counting from the valence-band top, the study from r²SCAN's energies, in the same gap, has (+1/−1) at 2.28 eV.", "At a charge of +1, it has 1 N at 1.04 Å. At a charge of −1, it has 3 La at 2.42 to 2.54 Å, 1 N at 2.85 Å and 2 S at 2.92 Å.", "Much of the conduction-band bottom lies on La, whose 4f levels r²SCAN misplaces, so the defect's levels are less sure than usual.", "HSE06 often makes so wide a gap too narrow, by a few tenths of an eV or, in the widest, by over 2 eV, so levels may lie further from one edge or both than is given, and one just inside the true gap may be missed."]}, "run_times": {"this_property": ["Our DFT code, r²SCAN single point (14 atoms, 36 k-points): 15 s on 4 vCPUs (Intel Xeon).", "Our DFT code, HSE06 single point with band energies (14 atoms, 36 k-points, bands at 3 k-points): 3.4 min on 16 vCPUs (Intel Xeon).", "Our DFT code, r²SCAN single point with band energies (14 atoms, 60 k-points, bands at 4 k-points): 25 s on 4 vCPUs (Intel Xeon).", "Our DFT code, r²SCAN DFPT Γ-point phonons, permittivity and Born charges with their ground state (14 atoms, 60 k-points, further k-points of its own for the field's response): 52 s on 16 vCPUs (AMD EPYC).", "pydefect, finite-size charge corrections, 18 runs: 2 to 3 s each on 4 vCPUs, summing to 38 s.", "Its runs, timed or not, include those on the perfect crystal, and the semilocal search for the defect's structures."]}}